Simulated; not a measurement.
{"step": "BN(CH3)2* → N(CH3)2* + B*", "face": "Mo(110)", "about": "Part of a network of reactions for the thermal atomic layer deposition of Mo on itself. The slab was cut from the crystal at rev-vdW-DF2's lattice (a = 3.149 Å), and is 6.7 Å thick, with its lowest 50% of atoms held. In rev-vdW-DF2's tests of this slab with Cl, CO and an adatom, a finer k-mesh than the energies' moved an energy of adsorption by up to 0.03 eV (1.5%), a wider cell (where the site was the same) by 0.02 eV (0.8%), and more held layers by 0.02 eV (0.9%), where the percentages are of those energies' mean size. ", "method": "Plane-wave PAW DFT in our DFT code. rev-vdW-DF2 made the structures and vibrations, from starts that learned potentials proposed, and r²SCAN+rVV10, optB88-vdW and RPBE are single points on those structures. optB88-vdW is close kin to rev-vdW-DF2, so their agreement shows little, and RPBE has no dispersion, so it binds large fragments too weakly. A star marks what is adsorbed. Each fragment is alone in its cell on a clean face, where a film that grows is crowded and rough. Energies are electronic, with no zero-point energy unless they say so. The slab is Mo64, with its lowest 32 atoms held, in a cell of 1.12 nm² by 25 Å, with a dipole correction. Its k-mesh is 2×2 shifted for structures and 3×3 for energies, which are extrapolated from a Gaussian smearing of 0.2 eV. Each energy had a search for lower electronic states. rev-vdW-DF2's also tested for a magnet, and the other methods have spin only where it found one. Wavenumbers are with the slab held still, so by the reduced mass the stretch of a bond to one of its atoms is too low, by up to about half where that atom is much the lighter. Reactants and products are each at their lowest found, and apart, from runs that aren't among those timed here. Atoms count as bonded within 1.22 times the sum of their covalent radii plus 0.1 Å, and hollows of different stacking aren't told apart.", "search": "The learned potential PET-MAD began 18 scans and 40 guesses with the bonds half made, and refined the lowest, which it also tried at 24 other places. Another learned potential climbed from 32 copies of the lowest tops. DFT tried 2 of the lowest paths, and a lower one may exist. Moves between sites and conformers are taken to be faster than the step. One calculator jumped between all these structures, which is the likely cause of any warning on its trajectory's energy.", "known_errors": ["Against 15 barriers of small molecules on Ru, Rh, Ir and NiAl, derived from measurements (three are those of functionals that match molecular beams, one of them RPBE), the mean absolute error was 0.41 eV (46% of the mean size) in rev-vdW-DF2, 0.50 (55%) in r²SCAN+rVV10, 0.35 (39%) in optB88-vdW and 0.16 (18%) in RPBE. On average rev-vdW-DF2 put the 7 from the gas 0.56 eV (77%) too low, the 5 splittings on the surface 0.29 eV (31%) too low and the 3 recombinations 0.28 eV (22%) too high. In rev-vdW-DF2, 29 differences between them of over 0.2 eV (0.87 on average) were 58% off, and 86% had the right sign. So rev-vdW-DF2 missed our pass mark (0.2 eV and 25%, with differences under 50% off and 85% right in sign). RPBE met it. Trends between faces are barely tested. No measured case had a halogen, a precursor or a large ligand, or was on Mo or a silicide.", "A random 162 steps were searched again on PET-MAD alone, about three times as hard and from another seed. In rev-vdW-DF2 its top was over 0.1 eV lower (about 14% of a typical barrier) in 24, and that much higher in 11. Only 10 of the lower ones were converged saddles that lead to the products, and those were at most 0.5 eV lower.", "As a test of the program alone, VASP made r²SCAN+rVV10 single points on the same structures for 1099 steps of smaller fragments without spin. Its barriers differed from our DFT code's by a mean 0.004 eV (0.6% of their mean size), and by at most 0.03."], "outcome": "The top is a saddle that was converged on DFT's forces, with a negative curvature along its mode. DFT relaxations from its two sides gave the structures before and after it. Those could stop at 0.05 eV/Å, so either may be a shelf and no true minimum.", "top_above_the_reactants_eV": {"rev-vdW-DF2": 1.39, "r²SCAN+rVV10": 1.44, "optB88-vdW": 1.39, "RPBE": 1.38, "range": "0.06 eV, 4% of their mean size (0.05 eV without RPBE)"}, "reaction_energy_eV": {"rev-vdW-DF2": 0.47, "r²SCAN+rVV10": 0.39, "optB88-vdW": 0.48, "RPBE": 0.63, "range": "0.24 eV, 49% of their mean size (0.09 eV without RPBE)", "signs": "agree"}, "rates": {"about": "By transition-state theory, at kT/h over the highest in free energy of the top and the two sides, with no tunnelling, diffusion or count of equivalent paths. Where two fragments meet, a constant is per site, and is to be multiplied by both coverages. The adsorbate's atoms vibrate harmonically on a rigid slab, with imaginary modes and those under 50 cm⁻¹ raised to that, which understates the entropy of what is loosely bound.", "°C": [200, 300, 400], "forward": {"rev-vdW-DF2_zero_point_change_to_the_top_eV": -0.07, "rev-vdW-DF2_prefactor_over_the_top_at_300_°C_per_s": "5.6e+12", "log10_rate_constant_per_s": {"rev-vdW-DF2": [-1.3, 1.2, 2.9], "r²SCAN+rVV10": [-1.9, 0.7, 2.5], "optB88-vdW": [-1.3, 1.2, 3.0], "RPBE": [-1.2, 1.3, 3.0], "range": [0.7, 0.6, 0.5], "range_without_RPBE": [0.6, 0.5, 0.5]}}, "backward": {"rev-vdW-DF2_zero_point_change_to_the_top_eV": 0.0, "rev-vdW-DF2_prefactor_over_the_top_at_300_°C_per_s": "1.4e+13", "log10_rate_constant_per_s": {"rev-vdW-DF2": [3.4, 5.1, 6.3], "r²SCAN+rVV10": [1.9, 3.9, 5.3], "optB88-vdW": [3.5, 5.2, 6.4], "RPBE": [5.2, 6.6, 7.6], "range": [3.3, 2.7, 2.3], "range_without_RPBE": [1.6, 1.3, 1.1]}}}, "in_rev-vdW-DF2": {"apart": {"BN(CH3)2*": "B to 4 Mo; N to 1 Mo", "B*": "B to 4 Mo", "N(CH3)2*": "N to 2 Mo"}, "along_the_path": {"before": {"eV_against_the_top_on_the_structures_mesh": -1.27, "parting_B1–N2_Å": 1.47, "bonded": "B to 4 Mo; N to 1 Mo"}, "top": {"eV_against_the_top_on_the_structures_mesh": 0.0, "parting_B1–N2_Å": 2.34, "bonded": "B to 4 Mo; N to 1 Mo"}, "after": {"eV_against_the_top_on_the_structures_mesh": -1.08, "parting_B1–N2_Å": 3.54, "bonded": "B to 4 Mo; N to 2 Mo"}}, "at_the_top": {"bonds_to_the_slab_Å": {"B1–Mo(s)": [2.11, 2.11, 2.39, 2.46], "N2–Mo(s)": [2.05]}, "own_bonds_Å": {"N2–C3": 1.46, "N2–C7": 1.46}, "bader_charge_e": -0.86, "bader_charges_e": {"B1": -0.54, "N2": -1.01, "C3": 0.32, "C7": 0.32}, "work_function_eV": {"clean": 4.84, "with_it": 4.34}, "d_band_centre_of_the_bonded_atoms_when_clean_eV": -0.21, "largest_move_of_a_slab_atom_Å": 0.28, "wavenumbers_cm-1": "263i 69 99 104 187 217 259 283 321 496 518 521 907 995 1045 1086 1116 1185 1363 1382 1395 1410 1416 1427 2875 2878 2932 2935 2969 2971", "structure_Å": "B1 0.00 0.00 1.25; N2 1.69 -1.20 2.33; C3 2.45 -0.27 3.17; H4 1.83 0.09 4.01; H5 3.34 -0.77 3.57; H6 2.77 0.61 2.58; C7 1.07 -2.22 3.17; H8 0.53 -1.75 4.01; H9 1.84 -2.89 3.57; H10 0.35 -2.82 2.58; Mo(s) -0.98 -1.36 -0.03; Mo(s) -1.78 1.26 0.11; Mo(s) 1.78 -1.26 0.28; Mo(s) 0.96 1.38 -0.03"}}, "run_times": ["a search for a fragment's poses with the learned potential PET-MAD (74 atoms): 231 s on 16 vCPUs (AMD EPYC).", "a search for a step's saddles with the learned potential PET-MAD (74 atoms): 620 s on 16 vCPUs (AMD EPYC).", "rev-vdW-DF2 search for a saddle and its ends in our DFT code, with the learned potential PET-MAD choosing the steps (74 atoms): 668 s on 16 vCPUs (AMD EPYC).", "rev-vdW-DF2 relaxation of a slab in our DFT code (64 atoms): 29 s on 16 vCPUs (AMD EPYC).", "rev-vdW-DF2 single point on a slab in our DFT code, with a search for lower electronic states, 3 runs (64 to 74 atoms): 20 to 351 s each on 16 vCPUs (AMD EPYC).", "r²SCAN+rVV10 single point on a slab in our DFT code, with a search for lower electronic states, 2 runs (64 to 74 atoms): 166 to 221 s each on 16 vCPUs (AMD EPYC).", "optB88-vdW single point on a slab in our DFT code, with a search for lower electronic states, 2 runs (64 to 74 atoms): 41 to 77 s each on 16 vCPUs (AMD EPYC).", "RPBE single point on a slab in our DFT code, with a search for lower electronic states, 2 runs (64 to 74 atoms): 43 to 45 s each on 16 vCPUs (AMD EPYC).", "searches for saddles and their ends with a learned potential, and not DFT (74 atoms): 20 s on one shared H100.", "rev-vdW-DF2 force constants of an adsorbate by finite differences in our DFT code, 2 runs (74 atoms): 623 to 644 s each on 16 vCPUs (AMD EPYC)."]}